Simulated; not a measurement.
{"formula": "Cs3CrSe2S2", "space_group": "Fmm2", "property": "band gap", "method": {"name": "HSE06, without phonons or spin–orbit coupling", "program": "dft", "known_error": "In our tests on 44 magnetic insulators of 3d metals, HSE06 missed the measured gap, mostly an edge of absorption, by 0.7 eV on average, and was usually too wide."}, "notes": ["The least direct gap is taken within one spin.", "HSE06 can open a false gap in a magnetic chalcogenide, pnictide or intermetallic compound of V, Cr, Fe, Co or Ni that is really a metal, or make a real gap far too wide: in one of our tests three times the measured one.", "Coordinates of k are in the reciprocal axes of the conventional cell.", "The remaining notes are on the crystal's structure and ground state.", "Without a U, r²SCAN+rVV10 can turn an insulating sulfide or selenide with moments into a metal, as r²SCAN did GaV₄S₈ in our tests, though most such metals had no gap in HSE06 either.", "r²SCAN+rVV10 can give a metal moments that are too large, or that the real one lacks, and can choose the wrong order."], "caution": "The crystal's structure or ground state is in some doubt; see the notes after the results.", "structure": {"cell": {"a": 10.346, "b": 12.958, "c": 8.608}, "sites": [["Cs", "4a", 0, 0, 0], ["Cs", "8b", 0.25, 0.25, 0.1064], ["Cr", "4a", 0, 0, 0.5094], ["Se", "8c", 0, 0.1465, 0.3611], ["S", "8d", 0.166, 0, 0.6499]], "relaxed_in": "r²SCAN+rVV10", "starting_structure": "a calculated one, made by putting other elements into a structure from the Materials Project or the Crystallography Open Database and relaxing it with the learned potential PET-OMat"}, "values": {"band_gap_eV": 0.97, "gap_type": "indirect", "valence_top_at": "zone-boundary point k = (0.5, 0.5, 0.5)", "conduction_bottom_at": "zone-boundary point k = (0, 0, 1)", "least_direct_gap_eV": 1.33, "least_direct_gap_at": "zone-boundary point k = (0, 0, 1)"}, "ground_state": {"method": "r²SCAN+rVV10", "program": "dft", "energy_above_hull_meV_per_atom": 105, "band_gap_eV": 0.0, "magnetic_order": "ferromagnetic", "kind_of_order_is_decided_in_this_method": false}, "notes_on_the_results": {"notes": ["Both edges belong to the majority spin.", "The structure was relaxed as a metal's, since r²SCAN+rVV10 leaves it no gap.", "The remaining notes are on the crystal's structure and ground state.", "The magnetic order is undecided, since the lowest states are too close to rank with confidence."]}, "run_times": {"this_property": ["HSE06 single point with band energies (8 atoms, 4×4×4 k-mesh, bands at 3 k-points, spin-polarised): 76 s on 16 vCPUs (Intel Xeon).", "PBEsol+U single point, 2 runs (8 atoms, 16 k-points, spin-polarised): 10 s each on 4 vCPUs (Intel Xeon).", "PBEsol+U search for the lowest filling of the orbitals (8 atoms, 16 k-points, spin-polarised, light settings): 1.7 min on 4 vCPUs (Intel Xeon).", "HSE06 single point (8 atoms, 4×4×4 k-mesh, spin-polarised): 25 s on 16 vCPUs (AMD EPYC).", "Together these used 35 vCPU-minutes."]}}